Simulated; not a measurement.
{"formula": "NaAl(CO3)(OH)2", "space_group": "Imma", "property": "lattice thermal conductivity", "of": {"temperature_K": 300}, "method": {"name": "the phonons' Boltzmann equation with three-phonon, four-phonon and isotope scattering, and wave-like tunnelling between branches, on forces from r²SCAN", "program": "The DFT code, phono3py 4.13 and FourPhonon 1.3, with our own scripts for the force constants", "known_error": "In our test of r²SCAN near 300 K on 44 crystals that are bonded in three dimensions, it lay typically 13% above single crystals' measured values and 50% above polycrystals', and one in ten was off by a factor of 2. None of those was a metal or a magnet, or held hydrogen."}, "notes": ["The conductivity is a mean over directions, for the perfect lattice as it is at 0 K, whether or not that survives to this temperature.", "The force constants were fitted to the forces in 70 randomly displaced supercells, with Born charges found by perturbation theory with r²SCAN.", "The strongest bonds set the cubic forces' share, which says little of a loosely held atom.", "The carriers' medians are weighted by the heat that each mode carries, and that of the free path needn't be the product of the other two. These medians follow whichever modes still carry the heat, so more scattering can raise them.", "The carriers' speed along a direction is only its part that way, and the figures that name no direction are of the mean.", "Branches are counted from the lowest at each wavevector.", "The phonons' mesh has 294 wavevectors, and a listed mode's share of the heat is that of all its equivalent wavevectors together. The modes nearest Γ also stand for the longer waves that the mesh misses, so their shares, and those of the lowest frequencies, depend on the mesh.", "Tunnelling between branches is in the conductivity, and is left out of the shares of the heat and of the medians.", "Hydrogen's zero-point motion is large, and its effect on the force constants is left out. In our test, r²SCAN gave LiH 1.5 times its measured conductivity, and NaH 3 times a pressed pellet's.", "An element's sites are numbered in the order in which the structure lists them.", "Wavevectors q are in the reciprocal axes of the conventional cell.", "The remaining notes are on the crystal's structure and ground state.", "The gap in r²SCAN is typically 20 to 30% too narrow, by our tests."], "values": {"conductivity_W_per_m_K": 3.6, "conductivity_by_axis_W_per_m_K": {"a": 6.6, "b": 2.4, "c": 1.9}, "isotopically_pure_conductivity_W_per_m_K": 3.6, "conductivity_in_100_nm_grains_W_per_m_K": 3.1, "conductivity_by_axis_within_one_100_nm_grain_W_per_m_K": {"a": 5.9, "b": 1.9, "c": 1.6}, "frequency_below_which_heat_is_carried_in_100_nm_grains_cm-1": {"50%": 94, "90%": 488}, "percent_of_heat_by_the_lowest_three_branches_in_100_nm_grains": 57, "lattice_thermal_diffusivity_mm2_per_s": 1.5, "isochoric_heat_capacity_MJ_per_m3_K": 2.36, "heat_carriers": {"median_free_path_nm": 7.9, "median_speed_km_per_s": 3.2, "median_lifetime_ps": 2.4, "percent_of_heat_capacity_that_carries_half_the_heat": 2.3}, "heat_carriers_along_the_best_direction": {"median_speed_km_per_s": 3.3, "median_lifetime_ps": 1.8, "percent_of_heat_capacity_that_carries_half_the_heat": 3.0}, "heat_carriers_along_the_worst_direction": {"median_speed_km_per_s": 2.6, "median_lifetime_ps": 5.5, "percent_of_heat_capacity_that_carries_half_the_heat": 0.28}, "frequency_below_which_heat_is_carried_cm-1": {"50%": 88, "90%": 471}, "percent_of_heat_by_frequency_cm-1": {"0 to 100": 60, "100 to 200": 12, "200 to 300": 5, "300 to 400": 4, "400 to 500": 12, "500 to 600": 2, "600 to 700": 5, "over 700": 2}, "percent_of_heat_by_branch": {"1": 14, "2": 24, "3": 24, "4": 3, "5": 1, "6": 1, "7 to 60": 33}, "modes_that_carry_the_most_heat": [{"branch": 3, "at": "q = (1/7, 1/7, 0)", "equivalent_wavevectors": 4, "frequency_cm-1": 76, "speed_km_per_s": 7.7, "lifetime_ps": 5.5, "percent_of_heat": 4.0}, {"branch": 3, "at": "q = (1/7, 0, 0)", "equivalent_wavevectors": 2, "frequency_cm-1": 74, "speed_km_per_s": 7.9, "lifetime_ps": 7.5, "percent_of_heat": 3.6}, {"branch": 3, "at": "q = (0, 1/7, 0)", "equivalent_wavevectors": 2, "frequency_cm-1": 38, "speed_km_per_s": 5.2, "lifetime_ps": 21, "percent_of_heat": 3.3}, {"branch": 2, "at": "q = (1/7, 1/7, 0)", "equivalent_wavevectors": 4, "frequency_cm-1": 41, "speed_km_per_s": 4.2, "lifetime_ps": 14, "percent_of_heat": 3.1}, {"branch": 3, "at": "q = (0, 0, 1/3)", "equivalent_wavevectors": 2, "frequency_cm-1": 68, "speed_km_per_s": 6.2, "lifetime_ps": 6.8, "percent_of_heat": 2.7}, {"branch": 2, "at": "q = (1/7, 3/7, 1/3)", "equivalent_wavevectors": 8, "frequency_cm-1": 83, "speed_km_per_s": 5.5, "lifetime_ps": 3.4, "percent_of_heat": 2.0}, {"branch": 2, "at": "q = (1/7, 0, 1/3)", "equivalent_wavevectors": 4, "frequency_cm-1": 62, "speed_km_per_s": 4.2, "lifetime_ps": 6.7, "percent_of_heat": 1.8}, {"branch": 3, "at": "q = (1/7, 0, 1/3)", "equivalent_wavevectors": 4, "frequency_cm-1": 89, "speed_km_per_s": 6.3, "lifetime_ps": 2.9, "percent_of_heat": 1.7}], "heat_capacity_weighted_anharmonic_linewidth_percent_of_frequency": 3.1, "cubic_forces_at_classical_thermal_displacements_percent_of_harmonic": 14, "four_phonon_percent_of_heat_carrying_phonons_scattering": 15, "tunnelling_percent_of_conductivity": 9}, "structure": {"cell": {"a": 5.578, "b": 6.729, "c": 10.381}, "sites": [["Na", "4a", 0, 0, 0], ["Al", "4c", 0.25, 0.25, 0.25], ["H", "8h", 0, 0.0503, 0.72], ["C", "4e", 0, 0.25, 0.4982], ["O", "4e", 0, 0.25, 0.6192], ["O", "8h", 0, 0.0676, 0.2246], ["O", "8i", 0.2018, 0.25, 0.4351]], "relaxed_in": "r²SCAN", "starting_structure": "a measured one from the Crystallography Open Database"}, "ground_state": {"method": "r²SCAN", "program": "dft", "energy_above_hull_meV_per_atom": 0, "magnetic_order": "none"}, "notes_on_the_results": {"notes": ["The conductivity would be 18% higher without four-phonon scattering, and unchanged in the relaxation-time approximation.", "Our own correction for the longest sound waves, which phono3py's mesh samples poorly, gives 10% of the conductivity.", "The grains' walls are taken to scatter every phonon. The conductivity in grains includes 0.32 W/(m K) of tunnelling, which was calculated again with the walls' scattering added to the modes' widths. The values by axis within one grain include tunnelling.", "Tunnelling isn't calculated again for the mean values without four-phonon scattering and with one isotope of each element, but is held at 0.32 W/(m K).", "By the fitted force constants, the lowest optical mode at Γ is 98 cm⁻¹, with 86% of its kinetic energy on Na; and the lowest mode of the waves that double the cell, at q = (0, 1/2, 1/2), is 51 cm⁻¹, moving the atoms mostly along a, with 59% of its kinetic energy on O (23% on O2 and 22% on O3), 20% on Al and 10% on Na. A mode can be low because its atoms are heavy, so these shares needn't show which atom is held most loosely.", "A separate calculation of its harmonic spectrum, by frozen waves, found no imaginary mode at its own wavevectors."]}, "run_times": {"this_property": ["Drawing of randomly displaced supercells: 2 s on 4 vCPUs (AMD EPYC).", "r²SCAN single point, 48 runs: from 6 s (100 atoms, 4 k-points) to 15 s (100 atoms, 6 k-points) on 16 vCPUs, summing to 7.4 min.", "r²SCAN single point, 26 runs: from 12 s (60 atoms, 4 k-points) to 19 s (80 atoms, 4 k-points) on 4 vCPUs (AMD EPYC), summing to 6.6 min.", "r²SCAN DFPT permittivity and Born charges with their ground state (20 atoms, 48 k-points, further k-points of its own for the field's response): 8 s on 16 vCPUs (AMD EPYC).", "phono3py and FourPhonon, phonon Boltzmann transport with three-phonon scattering and randomly sampled four-phonon processes, after a fit of force constants to given forces (20 atoms, 294 three-phonon q-points): 2.8 min on 16 vCPUs (Intel Xeon).", "Together these used 3.2 vCPU-hours."]}}